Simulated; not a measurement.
{"formula": "CePa2Pu3P6", "space_group": "C2/m", "property": "band gap", "method": {"name": "HSE06, without phonons or spin–orbit coupling", "program": "dft", "known_error": "In our tests HSE06 closed several narrow gaps, of up to 0.3 eV, and an optical one of 0.75 eV. A zero can also be false where the real crystal has a lower symmetry."}, "notes": ["The remaining notes are on the crystal's structure and ground state.", "Few compounds of Pa have been made, so a missing competing phase is likelier than usual.", "r²SCAN leaves the 4f electron of trivalent Ce at the Fermi level, which can make an insulator a metal. A partly filled 4f shell has several states in r²SCAN, and a calculation can end in one that is up to 0.1 eV per atom above the lowest.", "A partly filled 5f shell has several states in r²SCAN, and a calculation can end in one that is up to 0.1 eV per atom above the lowest, with another gap and another ranking of the magnetic orders. In our tests, r²SCAN's volumes for metals with moments on plutonium ran from 6% too small to 10% too large.", "The ground state's moments on plutonium are the spins alone, without the orbital moments that spin–orbit coupling brings. The real moments on plutonium, and their order, may be quite different, and in many such metals they vanish.", "r²SCAN can give a metal moments that are too large, or that the real one lacks, and can choose the wrong order."], "caution": "Some of these results are doubtful; see the notes after them.", "structure": {"cell": {"a": 6.979, "b": 12.083, "c": 7.022, "beta": 109.35}, "sites": [["Ce", "2a", 0, 0, 0], ["Pa", "4g", 0, 0.333, 0], ["Pu", "2d", 0, 0.5, 0.5], ["Pu", "4h", 0, 0.1641, 0.5], ["P", "4i", 0.2613, 0, 0.7549], ["P", "8j", 0.2464, 0.3286, 0.7539]], "relaxed_in": "r²SCAN", "starting_structure": "a calculated one from the Alexandria database"}, "values": {"band_gap_eV": 0.0}, "ground_state": {"method": "r²SCAN", "program": "dft", "energy_above_hull_meV_per_atom": 2, "band_gap_eV": 0.0, "magnetic_order": "ferrimagnetic", "kind_of_order_is_decided_in_this_method": false}, "notes_on_the_results": {"notes": ["Neither spin has a gap at the Fermi level in HSE06.", "HSE06's state is the lower of two that were found with the d or f orbitals filled differently, by 1 meV per atom.", "The remaining notes are on the crystal's structure and ground state.", "The magnetic order is undecided, since the lowest states are too close to rank with confidence.", "Spin–orbit coupling, which is left out, splits the 5f bands of protactinium and plutonium, and DFT can miss strong correlation in them, so the real states at the Fermi level may be quite different.", "A further run with spin–orbit coupling ended with markedly other moments than the ground state's, which may or may not be the coupling's doing."]}, "run_times": {"this_property": ["HSE06 single point with band energies, 2 runs (12 atoms, 63 k-points, bands at 12 k-points, spin-polarised): 40 to 50 min each on 16 vCPUs.", "PBEsol+U single point, 3 runs (12 atoms, 12 k-points, spin-polarised): 14 to 81 s each on 4 vCPUs (AMD EPYC), summing to 1.9 min.", "PBEsol+U search for the lowest filling of the orbitals (12 atoms, 12 k-points, spin-polarised, light settings): 2.1 min on 4 vCPUs (AMD EPYC).", "HSE06 single point with band energies, with its SCF unconverged, 4 runs (12 atoms, 63 k-points, bands at 12 k-points, spin-polarised): 1.9 to 2.6 min each on 16 vCPUs (AMD EPYC), summing to 8.9 min.", "Together these used 26 vCPU-hours."]}}